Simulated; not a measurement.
{"formula": "LiTaN2", "space_group": "C2/c", "property": "band gap", "method": {"name": "HSE06, without phonons or spin–orbit coupling, but for the values that name the coupling", "program": "dft", "known_error": "In our tests on 150 semiconductors to which it gave 1 to 4 eV, HSE06 missed the measured gap by 0.3 eV on average, and was up to about 1 eV too narrow in ionic ones."}, "notes": ["The change that spin–orbit coupling makes to the gap is from HSE06 made self-consistent with it.", "In our tests on 16 gaps under 4 eV, HSE06 with the coupling was 0.2 eV narrower than measured on average, and it can be 1 eV narrower in an ionic crystal."], "caution": "The crystal's structure or ground state is in some doubt; see the notes after the results.", "values": {"band_gap_eV": 1.72, "gap_type": "direct", "valence_top_at": "Γ", "conduction_bottom_at": "Γ", "least_direct_gap_eV": 1.72, "band_gap_with_spin_orbit_eV": 1.67, "least_direct_gap_with_spin_orbit_eV": 1.67}, "structure": {"cell": {"a": 5.984, "b": 11.949, "c": 5.386, "beta": 121.9}, "sites": [["Li", "4e", 0, 0.0539, 0.25], ["Li", "4e", 0, 0.822, 0.25], ["Ta", "4e", 0, 0.3052, 0.25], ["Ta", "4e", 0, 0.5663, 0.25], ["N", "8f", 0.2121, 0.4367, 0.2059], ["N", "8f", 0.2307, 0.3115, 0.7108]], "relaxed_in": "r²SCAN", "starting_structure": "a calculated one from the Alexandria database"}, "ground_state": {"method": "r²SCAN", "program": "dft", "energy_above_hull_meV_per_atom": 9, "band_gap_eV": 1.15, "band_gap_with_spin_orbit_eV": 1.11, "magnetic_order": "none"}, "notes_on_the_results": {"notes": ["The remaining notes are on the crystal's structure and ground state.", "The crystal lies 9 meV per atom above another structure of this formula, one from the Materials Project in space group I4_1/amd."]}, "run_times": {"this_property": ["HSE06 single point with band energies (16 atoms, 5×5×5 k-mesh, bands at 7 k-points): 16 s on 16 vCPUs (AMD EPYC).", "HSE06 single point (16 atoms, 3×3×3 k-mesh): 9 s on 16 vCPUs (Intel Xeon).", "HSE06+SOC single point (16 atoms, 3×3×3 k-mesh): 33 s on 16 vCPUs (AMD EPYC).", "Together these used 15 vCPU-minutes."]}}